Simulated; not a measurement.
{"formula": "Lu2Sn2O7", "space_group": "Fd-3m", "property": "a calculation that gave no result", "of": {"calculation": "a search for hops in a learned potential", "settings": {"ion": "O", "by": "interstitial"}}, "method": {"name": "a search for hops in a learned potential, for the crystal as relaxed in r²SCAN", "program": "UPET 0.3.1, and the DFT code"}, "notes": ["The remaining notes are on the crystal's structure and ground state.", "The gap in r²SCAN is typically 20 to 30% too narrow, by our tests."], "caution": "Some of these results are doubtful; see the notes after them.", "structure": {"origin_choice": 2, "cell": {"a": 10.3}, "sites": [["Lu", "16c", 0, 0, 0], ["Sn", "16d", 0.5, 0.5, 0.5], ["O", "8a", 0.125, 0.125, 0.125], ["O", "48f", 0.4098, 0.125, 0.125]], "relaxed_in": "r²SCAN", "starting_structure": "a calculated one from the Materials Project"}, "ground_state": {"method": "r²SCAN", "program": "dft", "energy_above_hull_meV_per_atom": 0, "magnetic_order": "none"}, "notes_on_the_results": {"notes": ["No barrier is given for interstitial O, since the search in the learned potential failed to reach the saddle of a hop that may decide the barrier, and a second search, in PET-OMat, gave no sound path either. So DFT had no sound path to calculate. The search ran in the learned potential PET-MAD, in a supercell of 88 atoms that repeats every 10.3 Å, with the crystal's lattice held. The interstitial and its saddles were then relaxed again in a cell of 176 atoms (14.6 Å), whose energies are given. The potential has no notion of charge. The interstitial can rest in several forms. Form A is at (0.12, 0.62, 0.12), with 4 Sn at 2.11 Å and 6 O at 2.46 Å. Form B, which is 1.38 eV higher, is at (0.12, 0.12, 0.33), with 2 Lu at 2.15 Å and 1 O at 1.44 Å. Form C, which is 1.47 eV higher, is at (0.05, 0.05, 0.20), with 1 O at 1.45 Å. Energies are counted from the interstitial's lowest form. The interstitial's lowest hops are one from form C to form C, in which 2 atoms move together, by 1.25 and 1.25 Å, with its saddle at 1.56 eV (0.87 in the smaller cell); one from form A to form C, of 3.21 Å along ⟨111⟩, at 2.13 eV; one from form A to form B, in which 2 atoms move together, by 2.21 and 0.83 Å, at 2.23 eV (1.68 in the smaller cell); one from form B to form C, in which 2 atoms move together, by 2.64 and 0.83 Å, at 2.70 eV (2.00 in the smaller cell). Of 10 candidate hops, 4 were followed to a saddle. As the potential relaxes them, without DFT, the hops that it followed to a saddle cross the crystal in all three directions at 2.13 eV, which is at best an upper limit. That figure doesn't count as a value. Halfway along, and roughly relaxed by the potential in the smaller cell, one hop whose saddle wasn't reached lies at 1.66 eV. The search broke down there, so that is no result. Its band had its highest image at 27.19 eV when given up, which is no result either. The search was then repeated with PET-OMat as the potential. As the potential relaxes them, without DFT, the hops that it followed to a saddle cross the crystal in all three directions at 1.50 eV, which fails a check and may be far off. That figure doesn't count as a value. Every barrier, place, length and energy here, but the perfect crystal's, comes from structures that the learned potential relaxed and DFT didn't. Fixed settings of the search for hops, unless a run says otherwise: BFGS relaxes the defect's forms to 0.015 eV/Å or for 150 steps, whichever comes first. A band starts with 5 to 9 images between its ends, and has springs of 1 eV/Å² and the improved tangent. FIRE moves it to 0.3 eV/Å or for 25 steps, and then, with its top image climbing and looser limits for the others, to 0.04 eV/Å or for 80 steps. A band that passes a resting place is split there. A top image that hasn't settled is then moved on its own, by BFGS. A hop is given up if its ends relax to other places, if over 0.12 eV/Å is left on its top image, or if an atom jumps over 2.2 Å between images. In a larger cell BFGS relaxes each form and saddle to 0.01 eV/Å or for 110 steps, with a saddle kept from moving along its band. Any band still running 120 minutes into the search is stopped, and so is any relaxation at 180 minutes. Within one search, any second potential only recalculates the energies, with no atom moved, and its figures aren't given here.", "In hindsight, the atoms don't move in step in the hop whose moves are 2.21 and 0.83 Å, though they're said to move together. At the top of its path, at least one of them has under a third of the fastest one's pace, for the length of its move."]}, "run_times": {"this_calculation": ["The learned potential PET-MAD, relaxations and nudged elastic bands for an interstitial's hops (89 atoms, at least 4 paths, minima and saddles relaxed again with 177 atoms): 61 min on 16 vCPUs (AMD EPYC).", "The learned potential PET-OMat, relaxations and nudged elastic bands for an interstitial's hops (89 atoms, at least 7 paths, minima and saddles relaxed again with 177 atoms): 45 min on 16 vCPUs (AMD EPYC).", "Together these used 28 vCPU-hours."]}}